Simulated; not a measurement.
{"series": "XPS lines: one dangling bond's passivants (at H146, a dangling bond on N, backed by two Si) in a stack of nitrided SiO₂ on Si(001), by the passivant", "what_changes": "the passivant. The atom with the hole differs too, as each member says", "about": "These values are gathered from the members' own records, and the series may have further members that aren't given here. A pair of members is compared in the methods that have both. The methods disagree on it if two put it in opposite orders, each by more than any stated margin, and it's otherwise too close to tell if one is within that margin. Signs are counted likewise. A percentage is null where the mean size is within the margin. Agreement between methods doesn't show that they're right.", "quantities": [{"quantity": "the change that the defect makes in an atom's Si 2p binding energy, in eV, with the defect in charge 0", "methods_and_checks": ["XPS binding energies by ΔSCF in VASP 6.6.1, with plane waves to 420 eV and PAW potentials, in the screened hybrid HSE06, the meta-GGA r²SCAN and the GGA PBEsol, each self-consistent. A binding energy is the total energy with one core electron taken from one atom, less the ground state's, with the atoms held. The valence electrons relax about the hole. The hole is spherical and has no spin, and the other core electrons are frozen, so there are no multiplets, spin–orbit splittings, satellites or widths. The structures were relaxed beforehand in our DFT code's HSE06. The runs have the one k-point (¼, ¼, ¼). The electron leaves the cell, and the hole's periodic images are removed by this study's own solution of Komsa and Pasquarello's model, with the layers' calculated optical permittivities. That leaves a lone hole at its nearest interface, with the thick layer on each side going on for ever, and with any layer of under 8.5 Å between them as it is. No layer has free carriers. The defect has the lowest form that a search found near its site, from starts that were built by rule or proposed by learned potentials. It's named as it was built, and its bonds show what it became. Only a few of the added and near atoms have a hole. Most near ones were picked for a bond to an added atom or for the largest change of their potential in our DFT code, so they aren't typical. Each charge has the spin that a search for lower electronic states found in our DFT code, and keeps it with the hole. Of the charges that stayed at the defect, those given are up to three that HSE06 has lowest as the Fermi level crosses the gap of Si, with the one at its top, and the neutral one of a bare O vacancy. None under −4 was tried, and those over +4 only for some impurities and added protons. The defect's own images are removed by that model too, with static permittivities, and its cell is lined up with the clean stack at the far atoms. Each binding energy is calculated as a difference from the same line in a gas, and put on an absolute scale by the measured Si 2p at 107.3 eV in SiH₄ (as given in Ozaki, arXiv:1607.05544, 2016). A shift uses no measured value. The valence edge of Si is its bulk's, at the layer's middle in the clean stack, in each functional's own bands, and a crystal's includes spin–orbit coupling. Its distance from this cell's last filled level is our DFT code's, with r²SCAN's for PBEsol. A measurement from the Fermi level is higher by that level's height over the edge. Against measurements, this study's HSE06 values (r²SCAN's at metals) were off on average by 0.32 eV (28.4%) in 55 shifts of atoms at interfaces or defects (with the right sign in 50 of the 51 of 0.3 eV or more), 0.33 eV (12.1%) in 16 shifts between layers (with the right sign in 16 of the 16 of 0.3 eV or more) and 0.42 eV (42% of a typical shift of 1 eV) in 38 lines counted from another element's or from a metal's Fermi level. Our marks are 25% with nine right signs in ten for each of the first two groups, and 0.5 eV for the third. By those, the first misses. Without GeO₂'s values, whose miss led us to change Ge's PAW file, the first group was 0.29 eV (26.6%) off, and the first misses. 49 more measured values have no calculated one. A measured peak's assignment to a bonding is itself often inferred, and some were measured on another shell, as Ga's and Ge's 3d. Of the shifts in the first two groups, Si's 36 were 0.20 eV (10.8%) off. As a test of the frozen core, HSE06's shifts between gas molecules were set against all-electron ΔSCF in PySCF: Si 2p was, on average over 5 shifts, 0.26 eV (12%) too large. Each value is one atom's, in one small model, and atoms of one bonding differ by a few tenths of an eV in a glass. The core is frozen but for the hole."], "members": [{"member": "a dangling bond on N, backed by two Si, with F (built at H146), 2.1 Å into the amorphous SiO₂ from interface 2: Si170, 2.1 Å from the defect's centre, with bonds to three O and one N", "HSE06": 0.22, "r²SCAN": 0.2, "PBEsol": 0.17}, {"member": "a dangling bond on N, backed by two Si, with O in place of the N (built at H146 and N145), 1.9 Å into the amorphous SiO₂ from interface 2: Si167, bonded to the added O, with bonds to four O", "HSE06": 0.45, "r²SCAN": 0.45, "PBEsol": 0.42}, {"member": "a dangling bond on N, backed by two Si, with O in place of the N (built at H146 and N145), 1.9 Å into the amorphous SiO₂ from interface 2: Si170, bonded to the added O, with bonds to four O", "HSE06": 0.43, "r²SCAN": 0.43, "PBEsol": 0.4}, {"member": "a dangling bond on N, backed by two Si, with S in place of the N (built at H146 and N145), 2.1 Å into the amorphous SiO₂ from interface 2: Si167, bonded to the added S, with bonds to three O and one S", "HSE06": 0.08, "r²SCAN": 0.06, "PBEsol": 0.05}, {"member": "a dangling bond on N, backed by two Si, with S in place of the N (built at H146 and N145), 2.1 Å into the amorphous SiO₂ from interface 2: Si170, bonded to the added S, with bonds to three O and one S", "HSE06": 0.09, "r²SCAN": 0.07, "PBEsol": 0.06}, {"member": "a dangling bond on N, backed by two Si, with Se in place of the N (built at H146 and N145), 2.1 Å into the amorphous SiO₂ from interface 2: Si167, bonded to the added Se, with bonds to three O and one Se", "HSE06": -0.05, "r²SCAN": -0.06, "PBEsol": -0.07}, {"member": "a dangling bond on N, backed by two Si, with Se in place of the N (built at H146 and N145), 2.1 Å into the amorphous SiO₂ from interface 2: Si170, bonded to the added Se, with bonds to three O and one Se", "HSE06": 0.0, "r²SCAN": -0.02, "PBEsol": -0.02}], "agreement": {"margin": 0.1, "all methods": {"on_each_member's_sign": {"agree": 3, "disagree": 0, "too_close_to_tell": 4}, "on_each_pair's_order": {"agree": 16, "disagree": 0, "too_close_to_tell": 5}}, "r²SCAN against HSE06": {"on_each_member's_sign": {"agree": 3, "disagree": 0, "too_close_to_tell": 4}, "on_each_pair's_order": {"agree": 16, "disagree": 0, "too_close_to_tell": 5}, "mean_difference": -0.0129, "mean_absolute_difference_as_percent_of_the_mean_size": 6.8, "mean_absolute_difference_in_changes_between_members_as_percent_of_their_mean_size": 4.4}, "PBEsol against HSE06": {"on_each_member's_sign": {"agree": 3, "disagree": 0, "too_close_to_tell": 4}, "on_each_pair's_order": {"agree": 16, "disagree": 0, "too_close_to_tell": 5}, "mean_difference": -0.03, "mean_absolute_difference_as_percent_of_the_mean_size": 15.9, "mean_absolute_difference_in_changes_between_members_as_percent_of_their_mean_size": 4.4}}}, {"quantity": "the change that the defect makes in an atom's O 1s binding energy, in eV, with the defect in charge 0", "methods_and_checks": ["XPS binding energies by ΔSCF in VASP 6.6.1, with plane waves to 420 eV and PAW potentials, in the screened hybrid HSE06, the meta-GGA r²SCAN and the GGA PBEsol, each self-consistent. A binding energy is the total energy with one core electron taken from one atom, less the ground state's, with the atoms held. The valence electrons relax about the hole. The hole is spherical and has no spin, and the other core electrons are frozen, so there are no multiplets, spin–orbit splittings, satellites or widths. The structures were relaxed beforehand in our DFT code's HSE06. The runs have the one k-point (¼, ¼, ¼). The electron leaves the cell, and the hole's periodic images are removed by this study's own solution of Komsa and Pasquarello's model, with the layers' calculated optical permittivities. That leaves a lone hole at its nearest interface, with the thick layer on each side going on for ever, and with any layer of under 8.5 Å between them as it is. No layer has free carriers. The defect has the lowest form that a search found near its site, from starts that were built by rule or proposed by learned potentials. It's named as it was built, and its bonds show what it became. Only a few of the added and near atoms have a hole. Most near ones were picked for a bond to an added atom or for the largest change of their potential in our DFT code, so they aren't typical. Each charge has the spin that a search for lower electronic states found in our DFT code, and keeps it with the hole. Of the charges that stayed at the defect, those given are up to three that HSE06 has lowest as the Fermi level crosses the gap of Si, with the one at its top, and the neutral one of a bare O vacancy. None under −4 was tried, and those over +4 only for some impurities and added protons. The defect's own images are removed by that model too, with static permittivities, and its cell is lined up with the clean stack at the far atoms. Each binding energy is calculated as a difference from the same line in a gas, and put on an absolute scale by the measured O 1s at 539.9 eV in H₂O (as given in Huang, J. Chem. Theory Comput., 20, 7990, 2024). A shift uses no measured value. The valence edge of Si is its bulk's, at the layer's middle in the clean stack, in each functional's own bands, and a crystal's includes spin–orbit coupling. Its distance from this cell's last filled level is our DFT code's, with r²SCAN's for PBEsol. A measurement from the Fermi level is higher by that level's height over the edge. Against measurements, this study's HSE06 values (r²SCAN's at metals) were off on average by 0.32 eV (28.4%) in 55 shifts of atoms at interfaces or defects (with the right sign in 50 of the 51 of 0.3 eV or more), 0.33 eV (12.1%) in 16 shifts between layers (with the right sign in 16 of the 16 of 0.3 eV or more) and 0.42 eV (42% of a typical shift of 1 eV) in 38 lines counted from another element's or from a metal's Fermi level. Our marks are 25% with nine right signs in ten for each of the first two groups, and 0.5 eV for the third. By those, the first misses. Without GeO₂'s values, whose miss led us to change Ge's PAW file, the first group was 0.29 eV (26.6%) off, and the first misses. 49 more measured values have no calculated one. A measured peak's assignment to a bonding is itself often inferred, and some were measured on another shell, as Ga's and Ge's 3d. Of the shifts in the first two groups, O's 12 were 0.50 eV (32.1%) off. As a test of the frozen core, HSE06's shifts between gas molecules were set against all-electron ΔSCF in PySCF: O 1s was, on average over 15 shifts, 0.02 eV (1%) off. Each value is one atom's, in one small model, and atoms of one bonding differ by a few tenths of an eV in a glass. The core is frozen but for the hole."], "members": [{"member": "a dangling bond on N, backed by two Si, with O in place of the N (built at H146 and N145), 1.9 Å into the amorphous SiO₂ from interface 2: O242, 3.3 Å from the defect's centre, with bonds to two Si", "HSE06": -0.15, "r²SCAN": -0.14, "PBEsol": -0.15}, {"member": "a dangling bond on N, backed by two Si, with S in place of the N (built at H146 and N145), 2.1 Å into the amorphous SiO₂ from interface 2: O237, 3.1 Å from the defect's centre, with bonds to two Si", "HSE06": 0.13, "r²SCAN": 0.13, "PBEsol": 0.11}, {"member": "a dangling bond on N, backed by two Si, with Se in place of the N (built at H146 and N145), 2.1 Å into the amorphous SiO₂ from interface 2: O237, 3.2 Å from the defect's centre, with bonds to two Si", "HSE06": 0.12, "r²SCAN": 0.12, "PBEsol": 0.1}], "agreement": {"margin": 0.1, "all methods": {"on_each_member's_sign": {"agree": 2, "disagree": 0, "too_close_to_tell": 1}, "on_each_pair's_order": {"agree": 2, "disagree": 0, "too_close_to_tell": 1}}, "r²SCAN against HSE06": {"on_each_member's_sign": {"agree": 3, "disagree": 0}, "on_each_pair's_order": {"agree": 2, "disagree": 0, "too_close_to_tell": 1}, "mean_difference": 0.00333, "mean_absolute_difference_as_percent_of_the_mean_size": 2.5, "mean_absolute_difference_in_changes_between_members_as_percent_of_their_mean_size": 3.6}, "PBEsol against HSE06": {"on_each_member's_sign": {"agree": 2, "disagree": 0, "too_close_to_tell": 1}, "on_each_pair's_order": {"agree": 2, "disagree": 0, "too_close_to_tell": 1}, "mean_difference": -0.0133, "mean_absolute_difference_as_percent_of_the_mean_size": 10.0, "mean_absolute_difference_in_changes_between_members_as_percent_of_their_mean_size": 7.1}}}]}